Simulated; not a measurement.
{"formula": "Ba2GaBi4", "space_group": "I4/mmm", "property": "relaxed structure and formation energy", "method": {"name": "r²SCAN+rVV10", "program": "our DFT code"}, "notes": ["A learned potential took the relaxation's first steps, and DFT finished it. No distortion of lower symmetry was looked for, except any that an order of spins or orbitals brings, so the crystal may be unstable against one.", "The values with spin–orbit coupling rest on a further run, with no atom moved. All the others leave it out. In our tests on six compounds, our DFT code and VASP differed by 0.01 eV per atom on average in the coupling's effect on the formation energy.", "The hull is built from a list of measured and predicted phases of these elements, in the same method. Most of those were relaxed by a learned potential and then loosely by DFT, which in a few left the potential's cell as it was.", "Without spin–orbit coupling, which lowers free atoms of Tl, Pb, Bi and Po, the cohesive energy is too high.", "The formation energy is relative to bcc Ba, α-Ga and rhombohedral Bi.", "Our list of phases has no other structure of this formula, so none was compared."], "structure": {"cell": {"a": 6.786, "c": 10.764}, "sites": [["Ba", "4c", 0, 0.5, 0], ["Ga", "2a", 0, 0, 0], ["Bi", "8f", 0.25, 0.25, 0.25]], "relaxed_in": "r²SCAN+rVV10", "before_relaxation": {"source": "a calculated one from the Alexandria database", "space_group": "I4/mmm", "cell": {"a": 6.885, "c": 10.862}, "sites": [["Ba", "4c", 0, 0.5, 0], ["Ga", "2a", 0, 0, 0], ["Bi", "8f", 0.25, 0.25, 0.25]]}}, "values": {"formation_energy_eV_per_atom": -0.564, "energy_above_hull_meV_per_atom": 152, "cohesive_energy_eV_per_atom": 3.09, "band_gap_eV": 0.0, "states_at_fermi_level_per_eV_per_atom": null, "unenhanced_sommerfeld_coefficient_mJ_per_K2_per_mol_of_atoms": null, "density_g_per_cm3": 7.91, "volume_Å3_per_atom": 35.41, "magnetic_order": "none", "formation_energy_with_spin_orbit_eV_per_atom": -0.588, "band_gap_with_spin_orbit_eV": 0.0, "states_at_fermi_level_with_spin_orbit_per_eV_per_atom": null, "dimensions_of_bonding": 3, "is_polar": false, "nearest_neighbours_Å": {"Ba–Ga": 3.39, "Bi–Bi": 3.39}, "neighbours": {"Ba": "2 Ga at 3.39 Å and 8 Bi at 3.61 Å", "Ga": "4 Ba at 3.39 Å", "Bi": "4 Bi at 3.39 Å, 2 Ga at 3.61 Å and 4 Ba at 3.61 Å"}, "lowest_mixture_of_other_formulas": [{"formula": "BaBi2", "space_group": "P2_1/m", "share_of_atoms": 0.643, "formation_energy_eV_per_atom": -0.817, "structure_is_by_analogy": true}, {"formula": "BaGa2Bi2", "space_group": "Pnma", "share_of_atoms": 0.357, "formation_energy_eV_per_atom": -0.536, "structure_is_by_analogy": true}], "energy_above_that_mixture_meV_per_atom": 152}, "notes_on_the_results": {"notes": ["No lower state came from starting with parallel or opposed spins.", "No value is given for the states at the Fermi level or the Sommerfeld coefficient, since the k-mesh may be too coarse for them."], "on_the_method": {"known_error": "On compounds with a large volume per atom in our tests, it missed measured formation enthalpies by 0.06 eV per atom and volumes by 1.7% on average. Its competing phases and elements may have used any of our builds. Put on one zero, their energies agreed within 0.13 meV per atom in nine of ten, but about one magnetic run in fifty ended in another state."}}, "run_times": {"relaxation_and_ground_state": ["The learned potential PET-MAD, first guess at the structure, which DFT may not use (7 atoms): 14 s on 4 vCPUs (AMD EPYC).", "Our DFT code, r²SCAN+rVV10 single point, 5 runs (7 atoms): from 10 s (128 k-points, light settings) to 21 s (128 k-points, spin-polarised, light settings) on 4 vCPUs (Intel Xeon), summing to 80 s.", "Our DFT code, r²SCAN+rVV10 single point, 4 runs (spin-polarised, light settings): from 6 s (7 atoms, 128 k-points) to 12 s (14 atoms, 64 k-points) on 16 vCPUs, summing to 36 s.", "Our DFT code, r²SCAN+rVV10 relaxation, 2 runs (7 atoms): 10 s (144 k-points, 6 steps) and 10 s (432 k-points, 4 steps) on 16 vCPUs (Intel Xeon).", "Our DFT code, r²SCAN+rVV10 single point with band energies (7 atoms, 200 k-points, bands at 90 k-points): 8 s on 16 vCPUs (AMD EPYC).", "Our DFT code, r²SCAN+rVV10 single point with density of states (7 atoms, 75 k-points, 600-point k-mesh for the density of states): 18 s on 4 vCPUs (Intel Xeon).", "Our DFT code, r²SCAN+rVV10+SOC single point with density of states (7 atoms, 75 k-points, 600-point k-mesh for the density of states): 29 s on 16 vCPUs (Intel Xeon).", "Together these used 32 vCPU-minutes."]}}